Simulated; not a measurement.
{"formula": "NaBaGaSe3", "space_group": "Pnma", "property": "orbital make-up of the electronic states", "method": {"name": "r²SCAN+rVV10, with Löwdin's projections of the states", "program": "our DFT code", "known_error": "In our tests on 61 crystals, our DFT code and VASP agreed within 0.05 eV on a centre and 1 point on a share nine times in ten, but another choice of orbitals often changes a share by 10 to 60% of itself, and typically moves a centre by 0.1 eV, or by 0.3 for an early metal's d and 0.7 for a metal's p."}, "notes": ["Our DFT code projects the states on free atoms' orbitals, made orthogonal by Löwdin's method, and our own script averages over energy, so counts and shares are approximate.", "A shell's centre is the mean energy of the middle 80% of its filled states, over all its element's atoms, and its marks are the means around their 10% and 90% points. Its count includes its share of the bonds, so a formally empty shell has one too.", "Energies are from the valence-band top, and states are counted down to −17 eV. A shell may have gaps between its marks, so its centre is a mean and needn't be a level. Weight in a distant band can pull a mark far out, and the centre too.", "The shares of the highest filled and the lowest empty state are means over any states that are degenerate with them. Those within 0.3 eV can differ, since a flatter band nearby can outweigh that state.", "The rest of the states lies in shells that aren't named, such as most elements' outer s, or in no orbital, as between the atoms. Most metals' empty p shells aren't projected on, so their neighbours' counts and shares take in part of that weight.", "The empty d shell of Ba is projected on for the shares, and not for the counts.", "The d shell of Ba is wide enough to take in part of the neighbours' states, so its weight in the filled states can be too high.", "These states are calculated without spin–orbit coupling, which would split Ba 5p and Se 4p.", "The remaining notes are on the crystal's structure and ground state.", "The gap in r²SCAN+rVV10 is typically 20 to 30% too narrow, by our tests."], "values": {"filled_shells": {"Ba 5p": {"electrons_per_atom": 6.0, "centre_eV": -12.61, "lower_mark_eV": -13.2, "upper_mark_eV": -11.6}, "Ga 4s": {"electrons_per_atom": 1.0, "centre_eV": -7.17, "lower_mark_eV": -13.4, "upper_mark_eV": -5.1}, "Ga 4p": {"electrons_per_atom": 1.8, "centre_eV": null, "lower_mark_eV": null, "upper_mark_eV": -2.0}, "Se 4p": {"electrons_per_atom": 5.0, "centre_eV": -1.89, "lower_mark_eV": -4.3, "upper_mark_eV": -0.9}}, "shares_within_0.3_eV_of_the_valence_band_top_percent": {"Se 4p": 89, "Ba 5d": 5, "Ga 4p": 2, "the rest": 3}, "shares_within_0.3_eV_of_the_conduction_band_bottom_percent": {"Ba 5d": 35, "Ga 4s": 25, "Se 4p": 20, "Ga 4p": 3, "the rest": 17}, "shares_of_the_highest_filled_state_percent": {"Se 4p": 92, "Ba 5d": 3, "Ga 4p": 1, "the rest": 3}, "shares_of_the_lowest_empty_state_percent": {"Ba 5d": 58, "Ga 4s": 14, "Se 4p": 10, "Ga 4p": 3, "the rest": 16}}, "structure": {"cell": {"a": 20.495, "b": 9.146, "c": 7.147}, "sites": [["Na", "4a", 0, 0, 0], ["Na", "4c", 0.0967, 0.25, 0.3417], ["Ba", "8d", 0.1702, 0.511, 0.728], ["Ga", "4c", 0.3092, 0.25, 0.7449], ["Ga", "4c", 0.4566, 0.25, 0.8936], ["Se", "4c", 0.0592, 0.25, 0.7583], ["Se", "4c", 0.2357, 0.25, 1], ["Se", "4c", 0.2452, 0.25, 0.4722], ["Se", "4c", 0.4528, 0.25, 0.228], ["Se", "8d", 0.1124, 0.5513, 0.2649]], "relaxed_in": "r²SCAN+rVV10", "starting_structure": "a measured one from the Crystallography Open Database"}, "ground_state": {"method": "r²SCAN+rVV10", "program": "our DFT code", "energy_above_hull_meV_per_atom": 0, "magnetic_order": "none"}, "notes_on_the_results": {"notes": ["Part of Ga 4p lies far down, among the s bands, which pull its lower mark down to −12.8 eV, and can pull its centre too, which comes out at −5.72 eV, so neither is given as a value.", "The highest energy at which Ba 5p holds most of the states is −12.44 eV, and the next band begins 0.15 eV above that."]}, "run_times": {"this_property": ["Our DFT code, r²SCAN+rVV10 single point with density of states, 2 runs (48 atoms, 36 k-points, 144-point k-mesh for the density of states): 4.9 to 12 min each on 16 vCPUs.", "Of these, the runs added for the analysis of the shells (methods run: r²SCAN+rVV10) used 79 vCPU-minutes.", "Of these, the runs added for the analysis of the band edges (methods run: r²SCAN+rVV10) used 3.1 vCPU-hours.", "A calculation may also rest on runs that weren't added for it."]}}